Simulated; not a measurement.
{"formula": "AgAsTeO6", "space_group": "P-31c", "property": "point defect", "of": {"defect": "interstitial Te"}, "method": {"name": "r²SCAN supercell at one k-point, searched from several starting structures in PBEsol, corrected for its size, and set against HSE06's band edges", "program": "VASP 6.6.1, with our DFT code for the band edges and the permittivity, and pydefect 0.10.1 for the correction"}, "notes": ["Charges from +4 to +2 were calculated, in a supercell of 72 atoms whose images lie 10.0 Å apart. There, at one mean-value k-point, away from Γ, VASP relaxed twelve defect structures with PBEsol, and then, with r²SCAN, the best at each charge that the defect held. A relaxation stops, often at its first step in the second functional, once it is predicted to gain under 4 meV more in the first or 8 meV in the second, and that gain is counted. One that runs out of steps may have up to 50 meV left. The size correction (after Kumagai and Oba) uses a static permittivity of 6.1 to 10.9 by axis.", "The band edges are HSE06's, by our DFT code, 2.1 eV apart. Aligned by the mean electrostatic potential, HSE06's valence-band top lies 0.94 eV below r²SCAN's, and its conduction-band bottom 0.41 eV above r²SCAN's, whose gap is 0.76 eV with the supercell's settings. These values leave out spin–orbit coupling, which narrows the ground state's gap by 0.05 eV. Unless it is said below, a deep level stays put while those edges move, so its depth changes by that edge's shift.", "Each charge's spin was chosen at a k-point that splits degenerate levels, and in PBEsol unless another came close there, so a higher one may be the true one. Only its likeliest places were calculated, so a lower one may have been missed. Only the nearest neighbours are listed, so longer bonds may be left out.", "The remaining notes are on the crystal's structure and ground state.", "r²SCAN puts Cu's and Ag's filled d levels too high, so such a compound's gap is typically 0.8 to 1.5 eV too narrow, and can close."], "caution": "Some of these results are doubtful; see the notes after them.", "structure": {"cell": {"a": 5.023, "c": 10.606}, "sites": [["Ag", "2b", 0, 0, 0], ["As", "2c", "1/3", "2/3", 0.25], ["Te", "2d", "2/3", "1/3", 0.25], ["O", "12i", 0.0135, 0.3848, 0.1504]], "relaxed_in": "r²SCAN", "starting_structure": "a calculated one from the Alexandria database"}, "values": {"stable_charges": null, "transition_levels": null, "formation_energy_with_fermi_level_at_valence_band_top_eV": null, "formation_energy_with_fermi_level_in_mid_gap_eV": null}, "ground_state": {"method": "r²SCAN", "program": "our DFT code", "energy_above_hull_meV_per_atom": 0, "magnetic_order": "none"}, "notes_on_the_results": {"notes": ["The defect's levels aren't settled, since at a charge of +4 the whole cell rearranged. Started from the same rearrangement, the perfect supercell gains nothing that matters in PBEsol, so the rearrangement is the defect's own, and reaches too far for this cell.", "The study goes on without counting those runs of the defect, so none of the numbers below is settled. As the Fermi level rises through the gap, the defect's charge goes from +3 to +2, then +1, then 0. (+3/+2) lies 0.21 eV above the valence-band top and 1.90 eV below the conduction-band bottom. (+2/+1) is shallow: no deeper state of its electron was found, and a hydrogen-like model with a calculated band mass of 0.35 free-electron masses binds it by roughly 0.24 eV. (+1/0) is shallow: no deeper state of its electron was found, and a hydrogen-like model with a calculated band mass of 0.35 free-electron masses binds it by roughly 0.059 eV.", "At a charge of +3, with one unpaired electron and 60% of the atoms' spin on one Te and one Ag, it has 4 O at 2.11 to 2.31 Å. At a charge of +2, it has 3 O at 2.00 Å.", "Formation energy, not settled: 4.22 eV with the Fermi level in mid-gap (1.91 eV at the valence-band top and 6.03 eV at the conduction-band bottom), with a chemical potential, counted from the element at 0 K, of −1.65 eV for Te, in equilibrium with solid TeO₂ from the Materials Project, solid Ag₃AsO₄ from the Materials Project and solid As₂Te₃O₁₁ from the Materials Project. By these energies the crystal can't form from O₂ at 1000 K and 1 bar (−1.10 eV for O), so the growth that needs the least of that gas is taken, whether or not it is the best. Under the conditions that favour it least, it costs 0.04 eV more.", "At a charge of +3 the defect can capture an electron from the conduction-band bottom, which frees 1.90 eV. Its luminescence isn't settled, since its levels aren't, so these numbers are only for information. The atoms then rearrange, by 33.1 amu^½ Å in mass-weighted distance, and give 0.84 eV to phonons, so the emission peaks at 1.06 eV. Of that relaxation, 0.19 eV is the correction for the cell's size, mostly for the ions' polarisation beyond it. The motion and its forces are only those within the cell. An atom moves by 1.5 Å or more, so that distance is too long if a like site lies nearer. By the forces that set off that motion, the phonons' mean energy is 31 meV, and so the Huang–Rhys factor is 28. That makes the band 0.38 eV wide at half its height in the cold, and 0.52 eV at 300 K. The two states' parabolas cross 0.33 eV up, which is the classical barrier to capture without light. Any error in HSE06's gap passes into these energies.", "At a charge of +4 at least one starting structure didn't settle, or rearranged the whole cell, and is left out. No run was made at a charge of +1 and 0, so a deeper state there isn't ruled out. No run was made at a negative charge, since the search stops where PBEsol shows no level of the defect's own for more electrons, so such a state isn't ruled out. That near the valence-band top, and at so high a charge, (+3/+2) may not lie in the gap at all, given the error of the correction for the cell's size. No search was made for a distortion that traps its electron on the host's atoms, and one so light is taken to stay free.", "These further numbers aren't settled. Another state at a charge of +4 isn't counted, since the whole cell rearranged. If it is counted, then by r²SCAN's own states, at +4, +3 and +2, (+4/+2) lies 0.41 eV above the valence-band top."], "on_the_method": {"known_error": "This sort of defect wasn't checked systematically, but donors' levels deeper than 0.1 eV were 0.4 eV from measured ones on average, and anion vacancies' 0.6 eV; formation energies were 0.5 eV off for Schottky and Frenkel pairs, nearly all in halides, and a like calculation of neutral oxygen vacancies was 0.8 eV off."}}, "run_times": {"this_property": ["Our DFT code, r²SCAN single point (18 atoms, 48 k-points): 11 s on 4 vCPUs (Intel Xeon).", "Our DFT code, HSE06 single point with band energies (18 atoms, 75 k-points, bands at 3 k-points): 97 s on 16 vCPUs (Intel Xeon).", "Our DFT code, r²SCAN single point with band energies (18 atoms, 108 k-points, bands at 4 k-points): 17 s on 4 vCPUs (Intel Xeon).", "Our DFT code, r²SCAN DFPT Γ-point phonons, permittivity and Born charges with their ground state (18 atoms, 108 k-points, further k-points of its own for the field's response): 1.8 min on 16 vCPUs (Intel Xeon).", "pydefect, finite-size charge corrections, 18 runs: 2 to 3 s each on 4 vCPUs (AMD EPYC), summing to 45 s.", "Its runs, timed or not, include those on the perfect crystal, and any on an element, but not those behind its hull of competing phases."]}}